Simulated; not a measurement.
{"formula": "C26H32N10NiS2", "space_group": "P-1", "property": "Bader charges", "method": {"name": "r²SCAN+rVV10, with Bader's analysis of the density", "program": "our DFT code", "known_error": "In our tests on over 100 crystals, our DFT code's and VASP's mean charges of an element differed by 0.01 e in the median, and by about 0.3 e at most, in perchlorates, where our DFT code's match a calculation with all the electrons."}, "notes": ["Sites are numbered by element in the order of the structure's list, and are given only where an element's atoms differ by 0.05 e or more.", "A Bader charge is not an oxidation state: in a salt it's usually smaller, and in an alloy it also counts how the atoms share the space.", "Our own script averages the atoms' charges, and gives any maximum of the density on a bond between two like atoms of a non-metal or metalloid to those atoms.", "The remaining notes are on the crystal's structure and ground state.", "Without a U, the gap in r²SCAN+rVV10 of a compound with moments on an open d shell can be several times too narrow.", "r²SCAN+rVV10 can choose the wrong magnetic order, or give one to a crystal that really has none."], "caution": "The crystal's structure or ground state is in some doubt; see the notes after the results.", "values": {"mean_charges_e": {"Ni": 1.32, "C": 0.35, "N": -1.34, "H": 0.08, "S": 0.11}, "charges_of_unlike_sites_e": {"C1": 0.51, "C2": 1.04, "C3": 0.44, "C4": 0.35, "C5": 0.35, "C6": -0.1, "C7": 0.43, "C8": 0.36, "C9": -0.08, "C10": 1.07, "C11": -0.07, "C12": -0.08, "C13": 0.34, "N1": -1.42, "N2": -1.29, "N3": -1.33, "N4": -1.29, "N5": -1.35, "H1": 0.14, "H2": 0.11, "H3": 0.06, "H4": 0.05, "H5": 0.07, "H6": 0.11, "H7": 0.08, "H8": 0.11, "H9": 0.07, "H10": 0.06, "H11": 0.13, "H12": 0.06, "H13": 0.07, "H14": 0.12, "H15": 0.06, "H16": 0.04}, "mean_basin_volumes_Å3": {"Ni": 8.8, "C": 10.8, "N": 12.8, "H": 6.5, "S": 34.3}}, "structure": {"cell": {"a": 8.449, "b": 9.304, "c": 10.256, "alpha": 70.46, "beta": 67.9, "gamma": 87.84}, "sites": [["Ni", "1a", 0, 0, 0], ["C", "2i", 0.0742, 0.2716, 0.0995], ["C", "2i", 0.1108, 0.2838, 0.7081], ["C", "2i", 0.1263, 0.0751, 0.6581], ["C", "2i", 0.1969, 0.1918, 0.5236], ["C", "2i", 0.2506, 0.478, 0.448], ["C", "2i", 0.2611, 0.8613, 0.4173], ["C", "2i", 0.3137, 0.8055, 0.9361], ["C", "2i", 0.2982, 0.9365, 0.2536], ["C", "2i", 0.3729, 0.8526, 0.4817], ["C", "2i", 0.3842, 0.0464, 0.876], ["C", "2i", 0.4366, 0.4851, 0.352], ["C", "2i", 0.4989, 0.5312, 0.2032], ["C", "2i", 0.4893, 0.8282, 0.8692], ["N", "2i", 0.0708, 0.1864, 0.0377], ["N", "2i", 0.0726, 0.1337, 0.7722], ["N", "2i", 0.1856, 0.3239, 0.5569], ["N", "2i", 0.2501, 0.9427, 0.9399], ["N", "2i", 0.4684, 0.0181, 0.1679], ["H", "2i", 0.0898, 0.3654, 0.7657], ["H", "2i", 0.112, 0.954, 0.68], ["H", "2i", 0.1291, 0.811, 0.4853], ["H", "2i", 0.1749, 0.5121, 0.3783], ["H", "2i", 0.2307, 0.5546, 0.5124], ["H", "2i", 0.2533, 0.1939, 0.4097], ["H", "2i", 0.2054, 0.0179, 0.2357], ["H", "2i", 0.2301, 0.7008, 0.9812], ["H", "2i", 0.2841, 0.8515, 0.2052], ["H", "2i", 0.3341, 0.7959, 0.6018], ["H", "2i", 0.3796, 0.1671, 0.8593], ["H", "2i", 0.4152, 0.566, 0.1421], ["H", "2i", 0.3652, 0.4648, 0.8622], ["H", "2i", 0.4135, 0.2491, 0.1521], ["H", "2i", 0.5053, 0.9025, 0.4188], ["H", "2i", 0.5212, 0.4467, 0.412], ["S", "2i", 0.0804, 0.3858, 0.1881]], "relaxed_in": "r²SCAN+rVV10", "starting_structure": "a measured one from the Crystallography Open Database"}, "ground_state": {"method": "r²SCAN+rVV10", "program": "our DFT code", "energy_above_hull_meV_per_atom": 226, "magnetic_order": "ferromagnetic", "kind_of_order_is_decided_in_this_method": false}, "notes_on_the_results": {"notes": ["The remaining notes are on the crystal's structure and ground state.", "Its volume ends 7% smaller than in the measured structure from which it began. The calculation leaves out thermal and zero-point expansion.", "The magnetic order is undecided, since the lowest states are too close to rank with confidence. The spins lie 8.4 Å or more apart and hardly couple, so they would be paramagnetic at all but the lowest temperatures."]}, "run_times": {"this_property": ["Our DFT code, r²SCAN+rVV10 single point with Bader charges (71 atoms, 64 k-points, spin-polarised): 95 s on 16 vCPUs (AMD EPYC)."]}}